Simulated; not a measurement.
{"formula": "K2NaGaAs2", "space_group": "Ibam", "property": "effective masses", "method": {"name": "r²SCAN+rVV10 without spin–orbit coupling or phonons, as the bare bands' conductivity masses, averaged over each edge's carriers at 300 K", "program": "The DFT code and BoltzTraP2 26.3.1", "known_error": "In our tests against HSE06 with spin–orbit coupling, r²SCAN's mean masses were 8% off for the electrons of 12 semiconductors and 13% off for the holes of nine, which were mostly too light."}, "notes": ["A carrier's mass is the harmonic mean over directions.", "The distance to the next band is the least at one k-point, among the states within 0.1 eV of the edge.", "The remaining notes are on the crystal's structure and ground state.", "The gap in r²SCAN+rVV10 is typically 20 to 30% too narrow, by our tests."], "structure": {"cell": {"a": 6.671, "b": 14.743, "c": 6.535}, "sites": [["K", "8j", 0.2401, 0.1727, 0], ["Na", "4a", 0, 0, 0.25], ["Ga", "4b", 0.5, 0, 0.25], ["As", "8j", 0.2032, 0.4046, 0]], "relaxed_in": "r²SCAN+rVV10", "starting_structure": "a measured one from the Crystallography Open Database"}, "values": {"electron_mass_mₑ": 0.21, "electron_masses_by_direction_mₑ": {"along c": 0.19, "along a": 0.21, "along b": 0.23}, "electron_density_of_states_mass_mₑ": 0.2, "effective_density_of_conduction_states_at_300_K_per_cm3": 2.2e+18, "conduction_bottom_at": "Γ", "distance_to_the_next_conduction_band_eV": 0.37, "hole_mass_mₑ": 1.5, "hole_masses_by_direction_mₑ": {"along a": 0.76, "along c": 1.6, "along b": 17}, "hole_density_of_states_mass_mₑ": 3.5, "effective_density_of_valence_states_at_300_K_per_cm3": 1.7e+20, "valence_top_at": "Γ", "distance_to_the_next_valence_band_eV": 0.05}, "ground_state": {"method": "r²SCAN+rVV10", "program": "dft", "energy_above_hull_meV_per_atom": 0, "magnetic_order": "none"}, "run_times": {"this_property": ["r²SCAN+rVV10 single point with band energies, 6 runs (12 atoms, 32 k-points): from 7 s (bands at 40 k-points) to 29 s (bands at 320 k-points) on 16 vCPUs (AMD EPYC), summing to 1.9 min.", "r²SCAN+rVV10 single point with band energies (12 atoms, 32 k-points, bands at 1 k-point): 11 s on 4 vCPUs (AMD EPYC).", "BoltzTraP2, band interpolation and Boltzmann transport (12 atoms, 6 bands, 747 irreducible k-points): 18 s on 4 vCPUs (AMD EPYC).", "Together these used 33 vCPU-minutes."]}}